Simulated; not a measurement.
{"step": "CHC(O)CHC(C)O* → CC(O)CHC(C)O* + H*", "face": "Mo(111)", "about": "Part of a network of reactions for the thermal atomic layer deposition of Mo on itself. The slab was cut from the crystal at rev-vdW-DF2's lattice (a = 3.149 Å), and is 9.7 Å thick, with its lowest 50% of atoms held. In rev-vdW-DF2 its surface energy is 8% above that of the lowest face that was tried, (110). In rev-vdW-DF2's tests of this slab with Cl, CO and an adatom, a finer k-mesh than the energies' moved an energy of adsorption by up to 0.03 eV (1.5%), a wider cell (where the site was the same) by 0.010 eV (0.6%), and more held layers by 0.06 eV (3.7%), where the percentages are of those energies' mean size.", "method": "Plane-wave PAW DFT in our DFT code. rev-vdW-DF2 made the structures and vibrations, from starts that learned potentials proposed, and r²SCAN+rVV10, optB88-vdW and RPBE are single points on those structures. optB88-vdW is close kin to rev-vdW-DF2, so their agreement shows little, and RPBE has no dispersion, so it binds large fragments too weakly. A star marks what is adsorbed. Each fragment is alone in its cell on a clean face, where a film that grows is crowded and rough. Energies are electronic, with no zero-point energy unless they say so. The slab is Mo84, with its lowest 42 atoms held, in a cell of 1.20 nm² by 25 Å, with a dipole correction. Its k-mesh is 2×2 shifted for structures and 3×3 shifted for energies, which are extrapolated from a Gaussian smearing of 0.2 eV. Each energy had a search for lower electronic states. rev-vdW-DF2's also tested for a magnet, and the other methods have spin only where it found one. Wavenumbers are with the slab held still, so by the reduced mass the stretch of a bond to one of its atoms is too low, by up to about half where that atom is much the lighter. Reactants and products are each at their lowest found, and apart, from runs that aren't among those timed here. Atoms count as bonded within 1.22 times the sum of their covalent radii plus 0.1 Å, and hollows of different stacking aren't told apart.", "search": "The learned potential PET-MAD began 18 scans and 40 guesses with the bonds half made, and refined the lowest, which it also tried at 24 other places. Another learned potential climbed from 32 copies of the lowest tops. DFT tried 3 of the lowest paths, and a lower one may exist. Moves between sites and conformers are taken to be faster than the step. One calculator jumped between all these structures, which is the likely cause of any warning on its trajectory's energy.", "known_errors": ["Against 15 barriers of small molecules on Ru, Rh, Ir and NiAl, derived from measurements (three are those of functionals that match molecular beams, one of them RPBE), the mean absolute error was 0.41 eV (46% of the mean size) in rev-vdW-DF2, 0.50 (55%) in r²SCAN+rVV10, 0.35 (39%) in optB88-vdW and 0.16 (18%) in RPBE. On average rev-vdW-DF2 put the 7 from the gas 0.56 eV (77%) too low, the 5 splittings on the surface 0.29 eV (31%) too low and the 3 recombinations 0.28 eV (22%) too high. In rev-vdW-DF2, 29 differences between them of over 0.2 eV (0.87 on average) were 58% off, and 86% had the right sign. So rev-vdW-DF2 missed our pass mark (0.2 eV and 25%, with differences under 50% off and 85% right in sign). RPBE met it. Trends between faces are barely tested. No measured case had a halogen, a precursor or a large ligand, or was on Mo or a silicide.", "A random 162 steps were searched again on PET-MAD alone, about three times as hard and from another seed. In rev-vdW-DF2 its top was over 0.1 eV lower (about 14% of a typical barrier) in 24, and that much higher in 11. Only 10 of the lower ones were converged saddles that lead to the products, and those were at most 0.5 eV lower.", "As a test of the program alone, VASP made r²SCAN+rVV10 single points on the same structures for 1099 steps of smaller fragments without spin. Its barriers differed from our DFT code's by a mean 0.004 eV (0.6% of their mean size), and by at most 0.03."], "outcome": "The top is a saddle that was converged on DFT's forces, with a negative curvature along its mode. DFT relaxations from its two sides gave the structures before and after it. Those could stop at 0.05 eV/Å, so either may be a shelf and no true minimum.", "top_above_the_reactants_eV": {"rev-vdW-DF2": 0.91, "r²SCAN+rVV10": 0.96, "optB88-vdW": 1.04, "RPBE": 1.05, "range": "0.14 eV, 14% of their mean size (0.13 eV without RPBE)"}, "reaction_energy_eV": {"rev-vdW-DF2": 0.1, "r²SCAN+rVV10": 0.07, "optB88-vdW": 0.19, "RPBE": 0.29, "range": "0.22 eV, 135% of their mean size (0.12 eV without RPBE)", "signs": "agree"}, "rates": {"about": "By transition-state theory, at kT/h over the highest in free energy of the top and the two sides, with no tunnelling, diffusion or count of equivalent paths. Where two fragments meet, a constant is per site, and is to be multiplied by both coverages. The adsorbate's atoms vibrate harmonically on a rigid slab, with imaginary modes and those under 50 cm⁻¹ raised to that, which understates the entropy of what is loosely bound.", "°C": [200, 300, 400], "forward": {"rev-vdW-DF2_zero_point_change_to_the_top_eV": -0.18, "rev-vdW-DF2_prefactor_over_the_top_at_300_°C_per_s": "1.2e+13", "log10_rate_constant_per_s": {"rev-vdW-DF2": [5.3, 6.7, 7.7], "r²SCAN+rVV10": [4.8, 6.3, 7.4], "optB88-vdW": [3.9, 5.6, 6.8], "RPBE": [3.7, 5.4, 6.6], "range": [1.6, 1.3, 1.1], "range_without_RPBE": [1.4, 1.1, 0.9]}}, "backward": {"rev-vdW-DF2_zero_point_change_to_the_top_eV": -0.05, "rev-vdW-DF2_prefactor_over_the_top_at_300_°C_per_s": "8.8e+12", "log10_rate_constant_per_s": {"rev-vdW-DF2": [4.8, 6.3, 7.3], "r²SCAN+rVV10": [4.0, 5.6, 6.7], "optB88-vdW": [4.3, 5.9, 7.0], "RPBE": [5.2, 6.6, 7.6], "range": [1.2, 1.0, 0.9], "range_without_RPBE": [0.8, 0.7, 0.6]}}}, "in_rev-vdW-DF2": {"apart": {"CHC(O)CHC(C)O*": "C to 4 Mo; C to 2 Mo (×3); O to 2 Mo; C to 1 Mo; O to 1 Mo", "CC(O)CHC(C)O*": "C to 4 Mo (×2); C to 1 Mo (×3); O to 2 Mo (×2)", "H*": "H to 2 Mo"}, "along_the_path": {"before": {"eV_against_the_top_on_the_structures_mesh": -0.02, "parting_C7–H8_Å": 1.23, "bonded": "C to 4 Mo (×2); C to 1 Mo (×3); O to 1 Mo; H to 1 Mo; O to 2 Mo"}, "top": {"eV_against_the_top_on_the_structures_mesh": 0.0, "parting_C7–H8_Å": 1.41, "bonded": "C to 4 Mo (×2); C to 1 Mo (×3); O to 1 Mo; H to 2 Mo; O to 2 Mo"}, "after": {"eV_against_the_top_on_the_structures_mesh": -0.82, "parting_C7–H8_Å": 2.83, "bonded": "C to 4 Mo (×2); C to 1 Mo (×3); O to 1 Mo; H to 2 Mo; O to 2 Mo"}}, "at_the_top": {"bonds_to_the_slab_Å": {"C1–Mo(s)": [2.17, 2.23, 2.29, 2.33], "C2–Mo(s)": [2.41], "O3–Mo(s)": [2.05], "C4–Mo(s)": [2.15], "C6–Mo(s)": [2.26], "C7–Mo(s)": [2.25, 2.27, 2.41, 2.45], "H8–Mo(s)": [1.98, 2.15], "O9–Mo(s)": [2.12, 2.25]}, "own_bonds_Å": {"C1–C2": 1.45, "C2–O3": 1.32, "C2–C4": 1.5, "C4–H5": 1.09, "C4–C6": 1.47, "C6–C7": 1.48, "C6–O9": 1.37}, "bader_charge_e": -3.05, "bader_charges_e": {"C1": -0.9, "C2": 0.62, "O3": -1.12, "C4": -0.18, "H5": 0.07, "C6": 0.46, "C7": -0.76, "H8": -0.13, "O9": -1.11}, "work_function_eV": {"clean": 4.27, "with_it": 4.41}, "d_band_centre_of_the_bonded_atoms_when_clean_eV": -0.17, "largest_move_of_a_slab_atom_Å": 0.16, "wavenumbers_cm-1": "738i 145 249 256 264 303 321 381 391 432 461 527 551 586 610 628 677 727 843 888 1033 1092 1135 1166 1226 1251 3041", "structure_Å": "C1 0.00 0.00 0.62; C2 -0.04 -1.14 1.52; O3 -1.10 -1.93 1.63; C4 1.28 -1.60 2.04; H5 1.93 -0.91 2.59; C6 1.83 -2.84 1.48; C7 3.11 -2.83 0.74; H8 3.15 -4.21 0.46; O9 0.95 -3.86 1.29; Mo(s) -0.66 -0.72 -1.50; Mo(s) 1.08 1.38 -0.65; Mo(s) 1.84 -1.11 0.02; Mo(s) -1.50 1.62 0.04; Mo(s) -2.32 -2.54 0.11; Mo(s) 2.67 -3.58 -1.55; Mo(s) 4.42 -1.58 -0.63; Mo(s) 5.09 -4.03 0.06; Mo(s) 0.11 -3.21 -0.70; Mo(s) 1.06 -5.57 0.05"}}, "run_times": ["a search for a fragment's poses with the learned potential PET-MAD (93 atoms): 896 s on 16 vCPUs (Intel Xeon).", "a search for a step's saddles with the learned potential PET-MAD (93 atoms): 1,240 s on 16 vCPUs (Intel Xeon).", "rev-vdW-DF2 search for a saddle and its ends in our DFT code, with the learned potential PET-MAD choosing the steps (93 atoms): 1,361 s on 16 vCPUs (AMD EPYC).", "rev-vdW-DF2 relaxation of a slab in our DFT code (84 atoms): 71 s on 16 vCPUs (Intel Xeon).", "rev-vdW-DF2 single point on a slab in our DFT code, with a search for lower electronic states, 3 runs (84 to 93 atoms): 55 to 1,525 s each on 16 vCPUs (AMD EPYC, Intel Xeon).", "r²SCAN+rVV10 single point on a slab in our DFT code, with a search for lower electronic states, 2 runs (84 to 93 atoms): 183 to 781 s each on 16 vCPUs (AMD EPYC, Intel Xeon).", "optB88-vdW single point on a slab in our DFT code, with a search for lower electronic states, 2 runs (84 to 93 atoms): 81 to 93 s each on 16 vCPUs (AMD EPYC, Intel Xeon).", "RPBE single point on a slab in our DFT code, with a search for lower electronic states, 2 runs (84 to 93 atoms): 71 to 168 s each on 16 vCPUs (AMD EPYC, Intel Xeon).", "searches for saddles and their ends with a learned potential, and not DFT (93 atoms): 30 s on one shared H100.", "rev-vdW-DF2 force constants of an adsorbate by finite differences in our DFT code, 2 runs (93 atoms): 888 to 1,194 s each on 16 vCPUs (AMD EPYC)."]}